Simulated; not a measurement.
{"formula": "Ra4CmIr3O12", "space_group": "C2/m", "property": "relaxed structure and formation energy", "method": {"name": "r²SCAN", "program": "The DFT code, and the DFT code for spin–orbit coupling, in r²SCAN's locally collinear form", "known_error": "On compounds of Pa to Cm in our tests, with or without rVV10, it missed over 50 measured formation enthalpies by 0.07 to 0.08 eV per atom and 147 volumes by 2.2% on average."}, "notes": ["DFT took every step of the relaxation. No distortion of lower symmetry was looked for, except any that an order of spins or orbitals brings, so the crystal may be unstable against one.", "The values with spin–orbit coupling rest on a further run, with no atom moved and the spins started along c. All the others leave it out. With Pa to Cm we haven't tested the coupling's effect on the formation energy against measurement, and it can differ much between functionals and between programs.", "The hull is built from a list of measured and predicted phases of these elements, in the same method. Most of those were relaxed by a learned potential and then loosely by DFT, which in a few left the potential's cell as it was.", "In our tests the cohesive energies of 22 transition metals missed by 0.4 eV per atom on average, and a compound carries its elements' errors in proportion.", "In our tests the cohesive energies of Th to Cm missed by up to 1 eV per atom.", "The density takes Cm's mass number as 247.", "The states at the Fermi level are averaged over about 0.1 eV.", "A label such as Ra1 counts that element's sites, in the structure's order.", "Nearly all the compounds of Cm and Ra from which the hull is built are copies of like elements' compounds, so a missing competing phase is likelier than usual.", "Radium and curium have no stable isotopes, so this crystal is radioactive.", "Its two gaps alone don't show whether spin–orbit coupling has inverted the bands.", "Without a U, r²SCAN can turn an insulating oxide or halide with moments into a metal.", "The magnetic orders were compared without spin–orbit coupling, which is strong on Ir, and can change which is lowest.", "r²SCAN can give a metal moments that are too large, or that the real one lacks, and can choose the wrong order."], "structure": {"cell": {"a": 10.371, "b": 6.034, "c": 10.479, "beta": 109.45}, "sites": [["Ra", "4i", 0.1293, 0, 0.3896], ["Ra", "4i", 0.2856, 0, 0.8557], ["Cm", "2a", 0, 0, 0], ["Ir", "2d", 0, 0.5, 0.5], ["Ir", "4i", 0.4146, 0, 0.2431], ["O", "4i", 0.2226, 0, 0.1326], ["O", "4i", 0.3888, 0, 0.6269], ["O", "8j", 0.0455, 0.2668, 0.8685], ["O", "8j", 0.1171, 0.2671, 0.6267]], "relaxed_in": "r²SCAN", "before_relaxation": {"source": "a guess, made by putting other elements into another crystal's structure, with its cell estimated from like compounds, by learned potentials and a fit to DFT's volumes", "space_group": "C2/m", "cell": {"a": 10.428, "b": 5.996, "c": 10.742, "beta": 111.38}, "sites": [["Ra", "4i", 0.1295, 0, 0.3859], ["Ra", "4i", 0.2786, 0, 0.8581], ["Cm", "2a", 0, 0, 0], ["Ir", "2d", 0, 0.5, 0.5], ["Ir", "4i", 0.4278, 0, 0.2442], ["O", "4i", 0.2363, 0, 0.1095], ["O", "4i", 0.3753, 0, 0.6081], ["O", "8j", 0.0188, 0.2648, 0.8564], ["O", "8j", 0.1175, 0.2686, 0.6339]]}}, "values": {"formation_energy_eV_per_atom": -2.138, "energy_above_hull_meV_per_atom": 0, "cohesive_energy_eV_per_atom": 5.39, "band_gap_eV": 0.0, "states_at_fermi_level_per_eV_per_atom": 0.3, "unenhanced_sommerfeld_coefficient_mJ_per_K2_per_mol_of_atoms": 0.71, "density_g_per_cm3": 10.31, "volume_Å3_per_atom": 15.46, "magnetic_order": "antiferromagnetic", "kind_of_order_is_decided_in_this_method": true, "net_moment_μB_per_formula_unit": 0.0, "formation_energy_with_spin_orbit_eV_per_atom": -2.152, "band_gap_with_spin_orbit_eV": 0.08, "dimensions_of_bonding": 3, "is_polar": false, "nearest_neighbours_Å": {"Ir–O": 1.94, "Cm–O": 2.26, "Ra–O": 2.93}, "neighbours": {"Ra1 and Ra2": "12 O at 2.93 to 3.18 Å", "Cm": "6 O (2 at 2.26 and 4 at 2.27 Å) [CmO₆ octahedron]", "Ir1": "6 O at 2.03 Å and 2 Ir at 2.54 Å [IrO₆ octahedron, angles 85 to 95°]", "Ir2": "6 O at 1.94 to 2.06 Å and 1 Ir at 2.54 Å [IrO₆ octahedron, angles 84 to 92°]", "O1 and O3": "1 Ir at 1.94 to 1.96 Å, 1 Cm at 2.26 to 2.27 Å and 4 Ra at 3.00 to 3.18 Å", "O2 and O4": "2 Ir at 2.03 to 2.06 Å (77° apart) and 4 Ra at 2.93 to 3.04 Å"}, "shortest_distances_of_other_pairs_Å": {"Ra–Ir": 3.59, "Ra–Cm": 3.75}, "lowest_mixture_of_other_formulas": [{"formula": "Ra3CmIr2O9", "space_group": "P6_3/mmc", "share_of_atoms": 0.75, "formation_energy_eV_per_atom": -2.244, "structure_is_by_analogy": true}, {"formula": "RaIrO3", "space_group": "P6_3/mmc", "share_of_atoms": 0.25, "formation_energy_eV_per_atom": -1.775, "structure_is_by_analogy": true}], "energy_above_that_mixture_meV_per_atom": -11}, "notes_on_the_results": {"notes": ["The crystal's structure is within 0.1 Å of space group R-3m.", "Through its 12 O, Ra1 shares faces with 7 Ra, 1 Cm and 6 Ir, and corners with 9 Ra and 3 Ir. Through its 12 O, Ra2 shares faces with 7 Ra, 3 Cm and 4 Ir, and corners with 9 Ra and 3 Ir. Through its 6 O, Cm shares faces with 8 Ra, and corners with 6 Ir. Through its 6 O, Ir1 shares faces with 6 Ra and 2 Ir, and corners with 6 Ra. Through its 6 O, Ir2 shares faces with 7 Ra and 1 Ir, and corners with 3 Ra and 3 Cm.", "The formation energy is relative to bcc Ra, antiferromagnetic distorted double hcp Cm, fcc Ir and O₂ molecules.", "No other structure of this formula was found to lie lower.", "Any gap is under 0.05 eV. Its Fermi level lies about 0.3 eV below a gap of about 0.3 eV, with 4 holes between them for every 40 atoms.", "The run with the coupling has a gap of 0.08 eV, and the ground state has none without it, where one under 0.05 eV counts as none. The spins' common axis was held where it started, and another may be lower in energy.", "With spin–orbit coupling, Ir's spin density can point many ways within each atom, and r²SCAN has no unique form for that. The run with it takes the locally collinear form, which follows the spin's direction at each point. The gap and Ir's spin can depend strongly on that choice, and on the code. The projected form, which is the DFT code's default and takes only the spin along one axis, tends to give narrower gaps, and the multicollinear form wider ones. None is known to be the most accurate. We haven't tested this form's energies or densities of states against another code."]}, "run_times": {"relaxation_and_ground_state": ["r²SCAN single point (20 atoms, 32 k-points, spin-polarised): 2.7 min on 4 vCPUs (Intel Xeon).", "r²SCAN single point, 19 runs (spin-polarised, light settings): from 43 s (20 atoms, 98 k-points) to 5.7 min (80 atoms, 32 k-points) on 16 vCPUs, summing to 35 min.", "r²SCAN relaxation, 11 runs (spin-polarised): from 3.9 min (20 atoms, 147 k-points, 10 steps) to 50 min (40 atoms, 60 k-points, 20 steps) on 16 vCPUs, summing to 2.5 h.", "r²SCAN single point with band energies (40 atoms, 162 k-points, bands at 138 k-points, spin-polarised): 23 min on 16 vCPUs (Intel Xeon).", "r²SCAN single point (40 atoms, 36 k-points, with the density of states on a finer mesh, spin-polarised): 3.2 min on 16 vCPUs (Intel Xeon).", "r²SCAN+SOC single point (40 atoms, 36 k-points, with the density of states on a finer mesh): 24 min on 16 vCPUs (Intel Xeon).", "r²SCAN+SOC single point with band energies (40 atoms, 36 k-points, bands at 12 k-points, with a search for the band edges over many further k-points): 4.8 min on 16 vCPUs (Intel Xeon).", "Together these used 64 vCPU-hours."]}}